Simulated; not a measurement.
{"formula": "VCr2Co5", "space_group": "I4/mmm", "property": "Bader charges", "method": {"name": "r²SCAN, with Bader's analysis of the density", "program": "our DFT code", "known_error": "In our tests on over 100 crystals, our DFT code's and VASP's mean charges of an element differed by 0.01 e in the median, and by about 0.3 e at most, in perchlorates, where our DFT code's match a calculation with all the electrons."}, "notes": ["Sites are numbered by element in the order of the structure's list, and are given only where an element's atoms differ by 0.05 e or more.", "A Bader charge is not an oxidation state: in a salt it's usually smaller, and in an alloy it also counts how the atoms share the space.", "Our own script averages the atoms' charges, and gives any maximum of the density on a bond between two like atoms of a non-metal or metalloid to those atoms.", "Electrons between the atoms, as in an electride, count as an atom's unless the density has a maximum there.", "The remaining notes are on the crystal's structure and ground state.", "r²SCAN puts the magnetic metals Cr, Fe and Co too low in energy beside many of their compounds, so one that has been made can seem unstable, most of all where that element is among its competing phases.", "r²SCAN can give a metal moments that are too large, or that the real one lacks, and can choose the wrong order."], "caution": "The crystal's structure or ground state is in some doubt; see the notes after the results.", "structure": {"cell": {"a": 3.535, "c": 14.796}, "sites": [["V", "2a", 0, 0, 0], ["Cr", "4e", 0, 0, 0.2531], ["Co", "2b", 0, 0, 0.5], ["Co", "8g", 0, 0.5, 0.1183]], "relaxed_in": "r²SCAN", "starting_structure": "a calculated one from the Alexandria database"}, "values": {"mean_charges_e": {"V": 1.02, "Cr": 0.48, "Co": -0.39}, "charges_of_unlike_sites_e": {"Co1": -0.35, "Co2": -0.41}, "mean_basin_volumes_Å3": {"V": 9.2, "Cr": 11.1, "Co": 12.2}}, "ground_state": {"method": "r²SCAN", "program": "our DFT code", "energy_above_hull_meV_per_atom": 124, "magnetic_order": "antiferromagnetic", "kind_of_order_is_decided_in_this_method": false}, "notes_on_the_results": {"notes": ["The remaining notes are on the crystal's structure and ground state.", "The magnetic order is undecided, since the lowest states are too close to rank with confidence."]}, "run_times": {"this_property": ["Our DFT code, r²SCAN single point with Bader charges (16 atoms, 512 k-points, spin-polarised): 85 s on 16 vCPUs (AMD EPYC)."]}}